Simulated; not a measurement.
{"material": "amorphous C₅₃B₂₈Si₁₉ at 2.455 g/cm³", "family": "covalent amorphous films", "design": {"base": "C", "second": "Si", "second_percent": 19, "third": "B", "third_percent": 28, "fourth": null, "fourth_percent": 0, "packing": 89}, "nominal_atomic_percent": {"B": 28.0, "C": 53.0, "Si": 19.0}, "method": "One cell of this glass, which learned potentials quenched from the melt and DFT then relaxed. One cell's values scatter about the glass's. Springs hindered gas molecules from forming while it was hot, and where there is Si they also hinder any O from bonding to C or H. The density is an input. So fast a quench leaves far more dangling bonds than a real film has, and the composition may really crystallise or unmix. VASP then calculated the cells in r²SCAN+rVV10 at one k-point, without spin. A cell counts as relaxed if no force is over 0.15 eV/Å. A learned potential proposes how the ions follow a strain or a field, and directions in which it slides are pinned. That can leave one cell's modulus a fifth too high. The moduli are Voigt's averages, an upper bound. Neighbours are counted within 0.4 Å of the sum of their covalent radii but not across four-membered rings, and their means are over the atoms other than hydrogen. The mean bond length averages each kind of bond's median, and leaves out bonds to hydrogen. The formation energy is from the elements' crystals and molecules, whose runs had their own cutoff and k-meshes, with no correction. The electrons' responses are plain r²SCAN's. The spectrum is of independent electrons on a finer mesh, with the empty bands raised by HSE06's shift. The index is at 633 nm, from ε∞ in a finite field, with that spectrum's dispersion. A defect's absorption can pull a cell's index below √ε∞.", "check_against_measurements": {"summary": "Against measurements on deposited films, at their measured densities, this method's mean error, and its root-mean-square error in a change, were: Young's modulus 15% high and 31% (9 cases, and 4 with no value); index 31% high and 76% (10 cases, and 7 with no value); dielectric constant κ 4% low and 23% (13 cases, and 1 with no value). Over amorphous materials of all sorts, they were 1% high and 2% for 50 bond lengths, and 1% high and 13% for 53 coordination numbers. The index did no better than predicting no change. No formation energy or thermal conductivity was compared.", "properties": {"Young's modulus": {"bar": "missed, with an error in a change of 31%, against a bar of 22% and 143% for predicting no change", "least_change_taken_as_resolved": "37%"}, "dielectric constant κ": {"bar": "missed, with an error in a change of 23%, against a bar of 15% and 40% for predicting no change", "least_change_taken_as_resolved": "27%"}, "mean bond length": {"bar": "missed, with an error in a change of 2.7% among films, against a bar of 2% and 22% for predicting no change", "least_change_taken_as_resolved": "4%"}, "mean coordination number": {"bar": "missed, with an error in a change of 13% (15% among films), against a bar of 10% and 69% for predicting no change", "least_change_taken_as_resolved": "17%"}}, "failed": {"refractive index": "an error in a change of 76%, against a bar of 3.5% and 18% for predicting no change"}}, "atoms_in_the_cell": {"B": 28, "C": 53, "Si": 19}, "density_g_per_cm3": 2.455, "youngs_modulus_gpa": 264.115, "mean_coordination": 3.76, "mean_bond_length_angstrom": 1.731, "formation_energy_ev_per_atom": 0.348, "pressure_gpa": -3.078, "bulk_modulus_gpa": 159.017, "shear_modulus_gpa": 107.962, "failures": [], "structure_from_the_learned_potential": {"cubic_cell_side_angstrom": 9.987, "positions_angstrom": {"B": [[1.722, 9.79, 4.036], [1.902, 4.977, 0.763], [2.039, 3.489, 6.758], [2.556, 4.559, 9.063], [9.746, 9.161, 3.288], [3.252, 6.24, 8.551], [1.977, 8.684, 1.68], [0.871, 5.369, 9.318], [5.235, 9.866, 6.294], [6.889, 9.585, 1.578], [6.76, 6.066, 5.587], [5.717, 2.839, 0.518], [0.16, 1.708, 3.492], [6.011, 2.38, 5.849], [6.394, 7.064, 9.6], [3.46, 6.467, 5.458], [2.732, 7.68, 9.359], [3.785, 2.154, 6.253], [6.061, 5.029, 1.323], [4.26, 5.829, 0.576], [6.886, 6.005, 8.347], [0.255, 9.938, 0.395], [7.432, 2.933, 0.922], [7.462, 9.319, 4.842], [7.14, 1.357, 6.682], [2.172, 2.694, 4.018], [0.745, 6.73, 0.663], [2.856, 5.522, 2.996]], "C": [[5.865, 2.457, 4.29], [4.698, 8.662, 5.453], [6.791, 8.515, 9.222], [7.389, 6.627, 6.921], [6.7, 4.192, 0.226], [1.76, 1.245, 1.83], [0.695, 0.901, 9.217], [1.302, 8.576, 3.107], [0.523, 6.589, 5.416], [5.686, 7.285, 2.217], [1.77, 1.236, 3.295], [2.195, 4.011, 3.079], [9.751, 6.403, 1.998], [1.797, 5.884, 8.165], [5.276, 8.327, 4.237], [9.364, 8.788, 7.556], [5.63, 6.555, 0.965], [4.088, 5.093, 9.16], [4.007, 0.71, 6.963], [2.9, 6.012, 1.43], [8.86, 3.251, 5.143], [6.83, 8.19, 2.453], [8.552, 3.313, 2.059], [6.299, 0.364, 2.812], [4.918, 3.363, 6.488], [6.913, 4.509, 8.737], [8.858, 4.055, 6.327], [2.177, 0.321, 9.436], [5.894, 2.686, 2.007], [7.791, 5.889, 4.313], [6.854, 9.842, 6.25], [5.184, 2.201, 9.23], [6.82, 9.648, 0.026], [1.485, 9.638, 5.582], [6.409, 9.077, 3.66], [5.795, 4.02, 2.514], [4.849, 7.238, 3.425], [9.732, 4.193, 9.394], [8.865, 8.741, 4.486], [3.846, 6.304, 3.945], [9.628, 2.122, 4.856], [2.333, 3.128, 8.293], [2.219, 8.949, 8.664], [9.598, 2.199, 2.133], [5.746, 3.867, 3.929], [8.058, 1.752, 7.901], [1.062, 2.493, 1.341], [1.572, 3.815, 1.818], [5.99, 1.705, 3.077], [3.726, 7.868, 6.059], [2.366, 2.513, 5.612], [2.017, 0.114, 0.998], [2.337, 7.379, 0.878]], "Si": [[6.961, 1.406, 9.393], [0.901, 2.709, 9.473], [0.389, 8.27, 9.104], [5.217, 3.841, 8.28], [7.87, 4.088, 3.73], [1.86, 5.569, 6.341], [8.338, 7.222, 3.105], [3.544, 1.548, 8.646], [8.441, 3.636, 8.065], [8.857, 5.818, 5.876], [1.076, 6.723, 3.508], [5.144, 4.885, 5.355], [7.518, 8.452, 7.463], [9.604, 0.689, 7.769], [8.956, 0.336, 1.821], [9.547, 4.679, 1.248], [0.115, 8.398, 5.846], [0.882, 1.373, 5.994], [2.784, 9.237, 6.886]]}}, "structure_relaxed_by_dft": {"cubic_cell_side_angstrom": 9.987, "positions_angstrom": {"B": [[1.733, 9.796, 4.048], [1.941, 4.977, 0.77], [2.021, 3.545, 6.804], [2.583, 4.527, 9.074], [9.748, 9.132, 3.275], [3.171, 6.177, 8.54], [2.004, 8.693, 1.693], [0.876, 5.331, 9.352], [5.26, 9.88, 6.283], [6.867, 9.539, 1.564], [6.733, 6.054, 5.557], [5.71, 2.842, 0.481], [0.182, 1.793, 3.504], [6.032, 2.409, 5.841], [6.453, 7.08, 9.626], [3.423, 6.509, 5.488], [2.641, 7.694, 9.377], [3.757, 2.183, 6.26], [6.055, 5.011, 1.283], [4.295, 5.862, 0.598], [6.897, 6.023, 8.333], [0.182, 9.919, 0.301], [7.41, 2.949, 0.929], [7.473, 9.308, 4.847], [7.139, 1.394, 6.705], [2.12, 2.716, 4.045], [0.713, 6.743, 0.641], [2.846, 5.506, 3.032]], "C": [[5.909, 2.448, 4.261], [4.728, 8.658, 5.475], [6.826, 8.525, 9.215], [7.364, 6.645, 6.903], [6.686, 4.193, 0.193], [1.794, 1.261, 1.847], [0.703, 0.92, 9.205], [1.32, 8.581, 3.109], [0.501, 6.583, 5.415], [5.692, 7.259, 2.245], [1.778, 1.243, 3.321], [2.171, 4.036, 3.089], [9.745, 6.386, 2.027], [1.754, 5.853, 8.148], [5.286, 8.309, 4.249], [9.366, 8.783, 7.556], [5.678, 6.55, 0.979], [4.098, 5.148, 9.16], [4.02, 0.722, 6.928], [2.95, 5.997, 1.445], [8.905, 3.287, 5.146], [6.819, 8.165, 2.464], [8.533, 3.271, 2.066], [6.34, 0.337, 2.788], [4.897, 3.388, 6.426], [6.917, 4.509, 8.695], [8.866, 4.068, 6.331], [2.167, 0.323, 9.446], [5.882, 2.649, 1.977], [7.762, 5.862, 4.303], [6.874, 9.879, 6.232], [5.163, 2.228, 9.204], [6.827, 9.663, 0.026], [1.478, 9.637, 5.585], [6.422, 9.055, 3.665], [5.772, 3.987, 2.462], [4.876, 7.198, 3.46], [9.73, 4.181, 9.415], [8.866, 8.729, 4.478], [3.885, 6.238, 4.018], [9.644, 2.123, 4.855], [2.366, 3.126, 8.313], [2.239, 8.962, 8.671], [9.593, 2.168, 2.139], [5.745, 3.847, 3.877], [8.074, 1.758, 7.926], [1.07, 2.489, 1.353], [1.488, 3.859, 1.83], [6.005, 1.683, 3.06], [3.734, 7.889, 6.083], [2.336, 2.555, 5.643], [2.061, 0.131, 1.027], [2.308, 7.353, 0.888]], "Si": [[6.98, 1.427, 9.405], [0.909, 2.709, 9.486], [0.293, 8.229, 9.16], [5.225, 3.862, 8.223], [7.907, 4.066, 3.717], [1.815, 5.588, 6.319], [8.329, 7.176, 3.106], [3.546, 1.55, 8.624], [8.465, 3.633, 8.08], [8.821, 5.837, 5.859], [1.084, 6.716, 3.511], [5.103, 4.906, 5.259], [7.518, 8.471, 7.443], [9.608, 0.684, 7.773], [8.98, 0.328, 1.815], [9.613, 4.63, 1.311], [0.119, 8.385, 5.853], [0.874, 1.37, 6.009], [2.771, 9.268, 6.871]]}}, "run_times": ["melt and quenches on learned NEPs in LAMMPS, and an anneal on PET-MAD-S 1.6, 6 runs (100 atoms): 4,653 to 5,185 s each on 4 vCPUs (AMD EPYC).", "r²SCAN+rVV10 relaxation in VASP, 6 runs (100 atoms): 352 to 1,090 s each on 16 vCPUs (AMD EPYC, Intel Xeon).", "r²SCAN response to a field in VASP, 3 runs (100 atoms): 1,048 to 1,353 s each on 16 vCPUs (AMD EPYC, Intel Xeon).", "r²SCAN+rVV10 force constants in VASP, 2 runs (100 atoms): 418 to 424 s each on 16 vCPUs (AMD EPYC).", "r²SCAN+rVV10 elastic constants in VASP, 6 runs (100 atoms): 593 to 921 s each on 16 vCPUs (AMD EPYC).", "HSE06 levels in VASP, 4 runs (100 atoms): 59 to 98 s each on 16 vCPUs (AMD EPYC).", "r²SCAN optical spectrum in VASP, 4 runs (100 atoms): 161 to 326 s each on 16 vCPUs (AMD EPYC).", "r²SCAN response to a field in VASP, with no result: 50 s on 16 vCPUs (AMD EPYC).", "a step, with no result: 7,325 s on 16 vCPUs (AMD EPYC)."]}